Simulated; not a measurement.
{"step": "Al(CH3CH(CH2)CH3)2Br* → Al(CH3CH(CH2)CH3)2* + Br*", "abbreviations": {"CH3CH(CH2)CH3": "isobutyl, C4H9"}, "face": "Al₃Ti(110)", "about": "Part of a network of reactions for the thermal atomic layer deposition of Al3Ti on itself. The slab was cut from the crystal at rev-vdW-DF2's lattice (a = 3.833, c = 8.610 Å), and is 8.1 Å thick, with its lowest 57% of atoms held and Al outermost. In rev-vdW-DF2 it had the lowest surface energy of 23 endings of 9 low-index faces that aren't polar, each in its smallest cell, at chemical potentials midway between those of the film's equilibria with its two neighbouring solids. In rev-vdW-DF2's tests of this slab with Cl, CO and an adatom, a finer k-mesh than the energies' moved an energy of adsorption by up to 0.03 eV (1.9%), a wider cell (where the site was the same) by 0.007 eV (0.5%), and more held layers by 0.07 eV (4.5%), where the percentages are of those energies' mean size.", "method": "Plane-wave PAW DFT in our DFT code. rev-vdW-DF2 made the structures and vibrations, from starts that learned potentials proposed, and r²SCAN+rVV10, optB88-vdW and RPBE are single points on those structures. optB88-vdW is close kin to rev-vdW-DF2, so their agreement shows little, and RPBE has no dispersion, so it binds large fragments too weakly. A star marks what is adsorbed. Each fragment is alone in its cell on a clean face, where a film that grows is crowded and rough. Energies are electronic, with no zero-point energy unless they say so. The slab is Al88Ti24, with its lowest 64 atoms held, in a cell of 1.87 nm² by 27.5 Å, with a dipole correction. Its k-mesh is 2×2 shifted for structures and 2×2 shifted for energies, which are extrapolated from a Gaussian smearing of 0.2 eV. Each energy had a search for lower electronic states. rev-vdW-DF2's also tested for a magnet, and the other methods have spin only where it found one. Wavenumbers are with the slab held still, so by the reduced mass the stretch of a bond to one of its atoms is too low, by up to about half where that atom is much the lighter. Reactants and products are each at their lowest found, and apart, from runs that aren't among those timed here. Free molecules and solids were relaxed in rev-vdW-DF2 too, in cells and meshes of their own, and each method has one cutoff for them and the slab. Atoms count as bonded within 1.22 times the sum of their covalent radii plus 0.1 Å, and hollows of different stacking aren't told apart.", "search": "The learned potential PET-MAD began 18 scans and 40 guesses with the bonds half made, and refined the lowest, which it also tried at 24 other places. Another learned potential climbed from 32 copies of the lowest tops. DFT tried 2 of the lowest paths, and a lower one may exist. Moves between sites and conformers are taken to be faster than the step. One calculator jumped between all these structures, which is the likely cause of any warning on its trajectory's energy.", "known_errors": ["Against 15 barriers of small molecules on Ru, Rh, Ir and NiAl, derived from measurements (three are those of functionals that match molecular beams, one of them RPBE), the mean absolute error was 0.41 eV (46% of the mean size) in rev-vdW-DF2, 0.50 (55%) in r²SCAN+rVV10, 0.35 (39%) in optB88-vdW and 0.16 (18%) in RPBE. On average rev-vdW-DF2 put the 7 from the gas 0.56 eV (77%) too low, the 5 splittings on the surface 0.29 eV (31%) too low and the 3 recombinations 0.28 eV (22%) too high. In rev-vdW-DF2, 29 differences between them of over 0.2 eV (0.87 on average) were 58% off, and 86% had the right sign. So rev-vdW-DF2 missed our pass mark (0.2 eV and 25%, with differences under 50% off and 85% right in sign). RPBE met it. Trends between faces are barely tested. No measured case had a halogen, a precursor or a large ligand, or was on Mo or a silicide.", "In all 26 whole reactions that were checked against tabulated enthalpies (of metal halides, carbonyls and RuO₄), all four methods put the way from the gaseous precursor to the film too far uphill, by a mean 1.6 to 1.9 eV a molecule (47% to 57% of the mean size). Their spread doesn't show this error, and how it's shared among the steps is unknown.", "A random 162 steps were searched again on PET-MAD alone, about three times as hard and from another seed. In rev-vdW-DF2 its top was over 0.1 eV lower (about 14% of a typical barrier) in 24, and that much higher in 11. Only 10 of the lower ones were converged saddles that lead to the products, and those were at most 0.5 eV lower.", "As a test of the program alone, VASP made r²SCAN+rVV10 single points on the same structures for 1099 steps of smaller fragments without spin. Its barriers differed from our DFT code's by a mean 0.004 eV (0.6% of their mean size), and by at most 0.03."], "outcome": "The top is a saddle that was converged on DFT's forces, with a negative curvature along its mode. DFT relaxations from its two sides gave the structures before and after it. Those could stop at 0.05 eV/Å, so either may be a shelf and no true minimum.", "top_above_the_reactants_eV": {"rev-vdW-DF2": 0.06, "r²SCAN+rVV10": 0.08, "optB88-vdW": 0.06, "RPBE": 0.06, "range": "0.02 eV, of values near zero (0.02 eV without RPBE)"}, "top_above_the_free_molecule_eV": {"rev-vdW-DF2": -1.36, "r²SCAN+rVV10": -1.46, "optB88-vdW": -1.38, "RPBE": 0.05, "range": "1.51 eV, 142% of their mean size (0.10 eV without RPBE)", "signs": "differ, but only by RPBE's"}, "reaction_energy_eV": {"rev-vdW-DF2": -0.06, "r²SCAN+rVV10": -0.01, "optB88-vdW": -0.09, "RPBE": -0.26, "range": "0.25 eV, 238% of their mean size (0.08 eV without RPBE)", "signs": "too near zero to tell"}, "rates": {"about": "By transition-state theory, at kT/h over the highest in free energy of the top and the two sides, with no tunnelling, diffusion or count of equivalent paths. Where two fragments meet, a constant is per site, and is to be multiplied by both coverages. The adsorbate's atoms vibrate harmonically on a rigid slab, with imaginary modes and those under 50 cm⁻¹ raised to that, which understates the entropy of what is loosely bound.", "°C": [200, 300, 400], "forward": {"rev-vdW-DF2_zero_point_change_to_the_top_eV": -0.01, "rev-vdW-DF2_prefactor_over_the_top_at_300_°C_per_s": "2.6e+12", "log10_rate_constant_per_s": {"rev-vdW-DF2": [11.9, 12.0, 12.1], "r²SCAN+rVV10": [11.7, 11.8, 11.9], "optB88-vdW": [11.9, 12.0, 12.0], "RPBE": [11.9, 12.0, 12.1], "range": [0.2, 0.2, 0.2], "range_without_RPBE": [0.2, 0.2, 0.2]}}, "backward": {"rev-vdW-DF2_zero_point_change_to_the_top_eV": 0.01, "rev-vdW-DF2_prefactor_over_the_top_at_300_°C_per_s": "3.0e+11", "log10_rate_constant_per_s": {"rev-vdW-DF2": [10.1, 10.3, 10.5], "r²SCAN+rVV10": [10.5, 10.6, 10.8], "optB88-vdW": [9.8, 10.0, 10.3], "RPBE": [8.0, 8.6, 9.0], "range": [2.5, 2.0, 1.8], "range_without_RPBE": [0.7, 0.6, 0.5]}}, "from_the_gas": {"about": "Of an ideal gas that is trapped at every collision, and then either leaves or takes this step, on 15 sites a nm².", "collisions_per_site_and_s_at_10_Pa": [5400.0, 4900.0, 4600.0], "log10_chance_per_collision": {"rev-vdW-DF2": [0.0, 0.0, 0.0], "r²SCAN+rVV10": [0.0, 0.0, 0.0], "optB88-vdW": [0.0, 0.0, 0.0], "RPBE": [-7.7, -7.4, -7.2], "range": [7.7, 7.4, 7.2], "range_without_RPBE": [0.0, 0.0, 0.0]}}}, "in_rev-vdW-DF2": {"apart": {"Al(CH3CH(CH2)CH3)2Br*": "Al to 3 Al and 1 Ti; Br to 1 Al; C to 1 Al", "Al(CH3CH(CH2)CH3)2*": "Al to 4 Al and 1 Ti", "Br*": "Br to 2 Al"}, "along_the_path": {"before": {"eV_against_the_top_on_the_structures_mesh": -0.06, "parting_Al1–Br2_Å": 2.63, "bonded": "Al to 3 Al and 1 Ti; Br to 1 Al; C to 1 Al"}, "top": {"eV_against_the_top_on_the_structures_mesh": 0.0, "parting_Al1–Br2_Å": 3.15, "bonded": "Al to 3 Al and 1 Ti; Br to 1 Al; C to 1 Al"}, "after": {"eV_against_the_top_on_the_structures_mesh": -0.05, "parting_Al1–Br2_Å": 3.7, "bonded": "Al to 3 Al and 1 Ti; Br to 2 Al; C to 1 Al"}}, "at_the_top": {"bonds_to_the_slab_Å": {"Al1–Al(s)": [2.64, 2.87, 3.05], "Al1–Ti(s)": [2.75], "Br2–Al(s)": [2.49], "C3–Al(s)": [2.25]}, "own_bonds_Å": {"Al1–C3": 2.23, "C3–C6": 1.55, "C6–C8": 1.53, "C6–C12": 1.53, "Al1–C16": 2.0, "C16–C19": 1.54, "C19–C21": 1.53, "C19–C25": 1.53}, "bader_charge_e": -1.13, "bader_charges_e": {"Al1": 1.19, "Br2": -0.77, "C3": -0.84, "C6": 0.08, "C8": 0.01, "C12": 0.02, "C16": -0.67, "C19": 0.09, "C21": 0.03, "C25": 0.01}, "work_function_eV": {"clean": 4.31, "with_it": 4.21}, "d_band_centre_of_the_bonded_atoms_when_clean_eV": 1.23, "largest_move_of_a_slab_atom_Å": 0.16, "wavenumbers_cm-1": "36i 28 34 45 57 71 76 94 106 116 131 139 140 177 185 224 235 250 254 278 302 348 375 379 396 417 489 552 604 635 800 813 897 905 918 929 940 942 987 1001 1047 1051 1141 1145 1154 1165 1188 1193 1292 1298 1304 1312 1340 1345 1355 1363 1366 1382 1424 1428 1435 1436 1446 1447 1450 1452 2805 2844 2891 2901 2907 2912 2913 2927 2929 2934 2962 2967 2987 2988 2991 2993 3001 3002", "structure_Å": "Al1 0.00 0.00 1.47; Br2 -2.98 -0.39 2.42; C3 0.32 2.01 2.38; H4 0.73 3.01 2.09; H5 1.24 1.52 2.76; C6 -0.64 2.26 3.56; H7 -1.02 1.28 3.92; C8 -1.85 3.10 3.16; H9 -2.53 3.25 4.02; H10 -1.53 4.10 2.82; H11 -2.44 2.62 2.37; C12 0.11 2.94 4.72; H13 -0.54 3.08 5.59; H14 0.98 2.34 5.03; H15 0.48 3.93 4.40; C16 0.50 -1.26 2.94; H17 0.98 -2.11 2.42; H18 -0.46 -1.65 3.32; C19 1.40 -0.85 4.13; H20 1.00 0.08 4.58; C21 1.37 -1.93 5.22; H22 1.99 -1.65 6.08; H23 1.74 -2.89 4.82; H24 0.34 -2.10 5.58; C25 2.84 -0.60 3.69; H26 2.92 0.20 2.93; H27 3.27 -1.51 3.24; H28 3.48 -0.31 4.54; Ti(s) -0.09 -0.29 -1.27; Al(s) 2.35 0.54 -0.10; Al(s) -2.48 -1.11 0.09; Al(s) 0.13 2.28 0.15"}}, "notes": ["Whatever has over nine atoms other than H is in a wider cell than the rest. Each energy is taken against its own cell's clean slab.", "No barrier was sought between the gas and its adsorbed state."], "run_times": ["a search for a fragment's poses with the learned potential PET-MAD (140 atoms): 999 s on 16 vCPUs (AMD EPYC).", "a search for a step's saddles with the learned potential PET-MAD (140 atoms): 1,546 s on 16 vCPUs (Intel Xeon).", "rev-vdW-DF2 search for a saddle and its ends in our DFT code, with the learned potential PET-MAD choosing the steps (140 atoms): 839 s on 16 vCPUs (AMD EPYC).", "rev-vdW-DF2 relaxation of a slab in our DFT code (112 atoms): 39 s on 16 vCPUs (AMD EPYC).", "rev-vdW-DF2 single point on a slab in our DFT code, with a search for lower electronic states, 3 runs (112 to 140 atoms): 21 to 228 s each on 16 vCPUs (AMD EPYC).", "r²SCAN+rVV10 single point on a slab in our DFT code, with a search for lower electronic states, 2 runs (112 to 140 atoms): 121 to 136 s each on 16 vCPUs (AMD EPYC).", "optB88-vdW single point on a slab in our DFT code, with a search for lower electronic states, 2 runs (112 to 140 atoms): 41 to 63 s each on 16 vCPUs (AMD EPYC, Intel Xeon).", "RPBE single point on a slab in our DFT code, with a search for lower electronic states, 2 runs (112 to 140 atoms): 27 to 38 s each on 16 vCPUs (AMD EPYC).", "searches for saddles and their ends with a learned potential, and not DFT (140 atoms): 29 s on one shared H100.", "rev-vdW-DF2 force constants of an adsorbate by finite differences in our DFT code, 5 runs (140 atoms): 767 to 2,483 s each on 16 vCPUs (AMD EPYC, Intel Xeon)."]}